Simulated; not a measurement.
{"formula": "CuPdSnS4", "space_group": "Imma", "property": "Mössbauer parameters", "of": {"nucleus": "119Sn"}, "method": {"name": "r²SCAN", "program": "dft", "known_error": "In our tests its isomer shifts missed 27 measured ones by 0.12 mm/s on average, and its splittings were typically a quarter off, and too large for tin(II)."}, "notes": ["The parameters are for atoms at rest. Velocities are for the γ ray of 23.87 keV. The splitting has the sign of eQVzz, for the excited level's tabulated quadrupole moment Q of −132 mb (Stone, IAEA, INDC(NDS)-0833, 2021).", "The hyperfine field rests on the calculated magnetic order, leaves out its orbital and dipolar parts, and isn't given as a value. At Sb in Pd₂MnSb it was 15% too large (Phys. Rev. C 13, OSTI 7362589).", "The isomer shift is against CaSnO₃ or SnO₂, from the density at the nucleus by a straight line that is fitted to the measured shifts of 27 sites. How well it ranks similar crystals hasn't been tested.", "Spin–orbit coupling is left out, which can move the gradients at and beside Sn. In our tests it moved some heavy elements' by next to nothing, and Bi's in Bi₂Se₃ by over half.", "The gradients are those of the magnetic state, whose order, uneven filling of the orbitals or slight distortion can give a site a gradient or an asymmetry that the structure's symmetry forbids."], "caution": "The crystal's structure or ground state is in some doubt; see the notes after the results.", "values": {"sites": {"Sn": {"isomer_shift_mm_per_s": 1.36, "quadrupole_splitting_mm_per_s": 0.46, "Vzz_1e21_V_per_m2": -5.53, "asymmetry": 0.06, "Vzz_axis": "at 14° to its shortest bond (to S)", "contact_hyperfine_field_T": null}}}, "structure": {"cell": {"a": 7.278, "b": 7.322, "c": 10.045}, "sites": [["Cu", "4e", 0, 0.25, 0.6345], ["Pd", "4c", 0.25, 0.25, 0.25], ["Sn", "4a", 0, 0, 0], ["S", "8h", 0, 0.0176, 0.2511], ["S", "8i", 0.2485, 0.25, 0.0092]], "relaxed_in": "r²SCAN", "starting_structure": "a calculated one from the Alexandria database"}, "ground_state": {"method": "r²SCAN", "program": "dft", "energy_above_hull_meV_per_atom": 22, "magnetic_order": "antiferromagnetic", "kind_of_order_is_decided_in_this_method": false}, "notes_on_the_results": {"notes": ["At Sn the calculation gives a contact hyperfine field of size 0.0 to 4.6 T.", "By Löwdin's projections, Sn's valence shell holds 1.22 s and 1.96 p electrons, of which the p orbital along the axis of Vzz holds 0.67 electrons, and the two across it 0.65 each on average. These counts move charge from anions to cations, so they compare only between sites with like neighbours, and to about 0.03 electron. In our tests an imbalance of under 0.2 electron followed the gradient poorly. In a few test crystals an s electron was worth about +3.6 mm/s of shift, and a p electron −0.4.", "The remaining notes are on the crystal's structure and ground state.", "The magnetic order is undecided, since the lowest states are too close to rank with confidence. Only some starts reach its moments, and DFT often gives such a metal moments that the real one lacks, so this one's may not be real."]}, "run_times": {"this_property": ["r²SCAN single point with electric field gradients, 2 runs (28 atoms, spin-polarised): 98 s (96 k-points) and 2.7 min (196 k-points) on 16 vCPUs (AMD EPYC).", "r²SCAN single point (28 atoms, 192 k-points, spin-polarised): 3.9 min on 16 vCPUs (AMD EPYC).", "Together these used 2.2 vCPU-hours."]}}